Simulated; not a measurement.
{"formula": "RuAsP", "space_group": "Pmn2_1", "property": "point defect", "of": {"defect": "Si on P's site"}, "method": {"name": "r²SCAN supercell at one k-point, searched from several starting structures in PBEsol, corrected for its size, and set against HSE06's band edges", "program": "VASP 6.6.1, with our DFT code for the band edges and the permittivity, and pydefect 0.10.1 for the correction", "known_error": "Twenty-four acceptors' levels were 0.26 eV from measured ones on average, and mostly too deep; formation energies were 0.5 eV off for Schottky and Frenkel pairs, nearly all in halides, and a like calculation of neutral oxygen vacancies was 0.8 eV off."}, "notes": ["Charges from +1 to −1 were calculated, in a supercell of 48 atoms whose images lie 10.0 Å apart. There, at one mean-value k-point, away from Γ, VASP relaxed eight defect structures with PBEsol, and then, with r²SCAN, the best at each charge that the defect held. A relaxation stops, often at its first step in the second functional, once it is predicted to gain under 4 meV more in the first or 8 meV in the second, and that gain is counted. One that runs out of steps may have up to 50 meV left. The size correction (after Kumagai and Oba) uses a static permittivity of 28 to 34 by axis.", "This method can miss carriers that trap themselves on low-spin Co in its oxides, so it may miss one on Ru here, and a shallow level may in truth be deep.", "Only the nearest neighbours are listed, so longer bonds may be left out."], "caution": "Some of these results are doubtful; see the notes after them.", "structure": {"cell": {"a": 2.946, "b": 6.063, "c": 5.273}, "sites": [["Ru", "2a", 0, 0.236, 0], ["As", "2a", 0, 0.6229, 0.1542], ["P", "2a", 0, 0.8838, 0.8204]], "relaxed_in": "r²SCAN", "starting_structure": "a calculated one from the Open Quantum Materials Database"}, "values": {"host_band_gap_eV": 1.0, "stable_charges": [0, -1], "transition_levels": [{"charges": "0/-1", "above_valence_band_eV": 0.01, "below_conduction_band_eV": 0.99, "kind": "shallow acceptor"}], "formation_energy_with_fermi_level_at_valence_band_top_eV": {"0": 1.37, "-1": 1.38}, "formation_energy_with_fermi_level_in_mid_gap_eV": 0.88, "growth_for_these_energies": {"favours_the_defect": "most", "chemical_potentials_from_elements_at_0_K_eV": {"Si": -0.23, "P": -0.41}, "in_equilibrium_with": ["the phases into which the crystal would decompose, in its place", "solid RuP₂ from the Materials Project", "solid RuSi₂ from the Materials Project"]}}, "ground_state": {"method": "r²SCAN", "program": "our DFT code", "energy_above_hull_meV_per_atom": 6, "magnetic_order": "none"}, "notes_on_the_results": {"notes": ["Aligned by the mean electrostatic potential, HSE06's valence-band top lies 0.41 eV below r²SCAN's, and its conduction-band bottom 0.10 eV above r²SCAN's, whose gap is 0.49 eV with the supercell's settings. Unless it is said below, a deep level stays put while those edges move, so its depth changes by that edge's shift.", "The level (0/−1) is shallow: no deeper state of its hole was found by a search that began in PBEsol, and a hydrogen-like model with a calculated band mass of 0.34 free-electron masses binds it by under 0.01 eV.", "At a charge of −1, it has 3 Ru at 2.37 to 2.43 Å and 1 As at 2.37 Å, where P had 3 Ru at 2.35 Å and 1 As at 2.37 Å.", "These energies put the crystal 6 meV per atom above its competing phases of other formulas, which is within the functional's error, so it is taken as level with them, which narrows the chemical potentials' range or fixes them.", "With the Fermi level at the valence-band top, the formation energy is 1.60 eV at a charge of +1. By these runs that charge is never stable, and in a larger cell the defect may not keep it.", "The remaining notes are on the crystal's structure and ground state.", "In r²SCAN, a gap as narrow as this crystal's is often half the real one, or less."]}, "run_times": {"this_property": ["Our DFT code, r²SCAN single point (6 atoms, 108 k-points): 7 s on 4 vCPUs (Intel Xeon).", "Our DFT code, HSE06 single point with band energies (6 atoms, 225 k-points, bands at 7 k-points): 1.9 min on 16 vCPUs (Intel Xeon).", "Our DFT code, r²SCAN single point with band energies (6 atoms, 250 k-points, bands at 4 k-points): 13 s on 4 vCPUs (Intel Xeon).", "Our DFT code, r²SCAN DFPT Γ-point phonons, permittivity and Born charges with their ground state (6 atoms, 240 k-points, further k-points of its own for the field's response): 24 s on 16 vCPUs (AMD EPYC).", "pydefect, finite-size charge corrections, 8 runs: 2 to 3 s each on 4 vCPUs (AMD EPYC), summing to 20 s.", "Its runs, timed or not, include those on the perfect crystal, and any on an element, but not those behind its hull of competing phases."]}}